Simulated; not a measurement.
{"fragment": "HCO", "formula": "CHO", "face": "Mo(110)", "about": "Part of a network of reactions for the thermal atomic layer deposition of Mo on itself. The slab was cut from the crystal at rev-vdW-DF2's lattice (a = 3.149 Å), and is 6.7 Å thick, with its lowest 50% of atoms held. In rev-vdW-DF2's tests of this slab with Cl, CO and an adatom, a finer k-mesh than the energies' moved an energy of adsorption by up to 0.03 eV (1.5%), a wider cell (where the site was the same) by 0.02 eV (0.8%), and more held layers by 0.02 eV (0.9%), where the percentages are of those energies' mean size. ", "method": "Plane-wave PAW DFT. rev-vdW-DF2 made the structures and vibrations, from starts that learned potentials proposed, and r²SCAN+rVV10, optB88-vdW and RPBE are single points on those structures. optB88-vdW is close kin to rev-vdW-DF2, so their agreement shows little, and RPBE has no dispersion, so it binds large fragments too weakly. A star marks what is adsorbed. Each fragment is alone in its cell on a clean face, where a film that grows is crowded and rough. Energies are electronic, with no zero-point energy unless they say so. The slab is Mo64, with its lowest 32 atoms held, in a cell of 1.12 nm² by 22.5 Å, with a dipole correction. Its k-mesh is 2×2 shifted for structures and 3×3 for energies, which are extrapolated from a Gaussian smearing of 0.2 eV. Each energy had a search for lower electronic states. rev-vdW-DF2's also tested for a magnet, and the other methods have spin only where it found one. Free molecules and solids were relaxed in rev-vdW-DF2 too, in cells and meshes of their own, and each method has one cutoff for them and the slab. Atoms count as bonded within 1.22 times the sum of their covalent radii plus 0.1 Å, and hollows of different stacking aren't told apart. Wavenumbers are with the slab held still, so by the reduced mass the stretch of a bond to one of its atoms is too low, by up to about half where that atom is much the lighter.", "search": "The learned potential PET-MAD relaxed 40 starts, which were made by docking it at random sites. It then tried 16 changes to the lowest. Another learned potential relaxed 48 more starts. DFT relaxed 2 of the proposed structures.", "known_errors": ["Against 9 binding energies of H, O and small molecules on Ru, Rh and Ir, derived from measurements, the mean absolute error was 0.33 eV (29% of the mean size) in rev-vdW-DF2, 0.49 (43%) in r²SCAN+rVV10, 0.33 (29%) in optB88-vdW and 0.29 (25%) in RPBE. In rev-vdW-DF2, all of them were too strong. RPBE's error is mostly that of NH₃ and two alkanes, which it binds too weakly or not at all. In rev-vdW-DF2, 7 differences between them of over 0.2 eV (0.61 on average) were 25% off, and 100% had the right sign. So rev-vdW-DF2 missed our pass mark (0.2 eV and 25%, with differences under 50% off and 85% right in sign). Trends between faces are barely tested. No measured case had a halogen, a precursor or a large ligand, or was on Mo or a compound.", "A random 75 early fragments were searched again, about three times as hard and from another seed. In rev-vdW-DF2 that found a state over 0.1 eV lower (3% of a mean formation energy) in 6 of them, by at most 0.8 eV. The larger ones among them had had about 50 to 65 starts on PET-MAD, where later ones have 112."], "formation_energy_eV": {"reaction": "CH4(g) + H2O(g) → HCO* + 2.5 H2(g)", "rev-vdW-DF2": 0.19, "r²SCAN+rVV10": 0.25, "optB88-vdW": 0.16, "RPBE": 0.96, "range": "0.80 eV, 205% of their mean size (0.09 eV without RPBE)", "signs": "agree"}, "in_rev-vdW-DF2": {"bonded": "C to 3 Mo; O to 2 Mo", "bonds_to_the_slab_Å": {"C1–Mo(s)": [2.13, 2.34, 2.35], "O3–Mo(s)": [2.06, 2.15]}, "own_bonds_Å": {"C1–H2": 1.1, "C1–O3": 1.43}, "bader_charge_e": -1.18, "bader_charges_e": {"C1": -0.21, "H2": 0.06, "O3": -1.03}, "work_function_eV": {"clean": 4.84, "with_it": 4.78}, "d_band_centre_of_the_bonded_atoms_when_clean_eV": -0.21, "largest_move_of_a_slab_atom_Å": 0.13, "wavenumbers_cm-1": "172 296 334 413 478 655 833 1161 2935", "poses_and_their_eV_above_it_on_the_structures_mesh": [["C to 3 Mo; O to 2 Mo", 0.0], ["C to 3 Mo; O to 3 Mo", 0.08]], "structure_Å": "C1 0.00 0.00 1.51; H2 0.39 -0.30 2.50; O3 -0.57 1.31 1.60; Mo(s) -1.15 -1.02 0.04; Mo(s) 1.60 -0.86 0.04; Mo(s) 0.79 1.69 0.09; Mo(s) -2.05 1.70 0.08"}, "run_times": ["a search for a fragment's poses with the learned potential PET-MAD (67 atoms): 72 s on 16 vCPUs (AMD EPYC).", "relaxations with a learned potential, and not DFT (67 atoms): 6 s on one shared H100.", "rev-vdW-DF2 relaxation of a slab, 3 runs (64 to 67 atoms): 29 to 92 s each on 16 vCPUs (AMD EPYC).", "rev-vdW-DF2 single point on a slab, with a search for lower electronic states, 4 runs (64 to 67 atoms): 19 to 242 s each on 16 vCPUs (AMD EPYC).", "r²SCAN+rVV10 single point on a slab, with a search for lower electronic states, 2 runs (64 to 67 atoms): 114 to 123 s each on 16 vCPUs (AMD EPYC).", "optB88-vdW single point on a slab, with a search for lower electronic states, 2 runs (64 to 67 atoms): 37 to 47 s each on 16 vCPUs (AMD EPYC).", "RPBE single point on a slab, with a search for lower electronic states, 2 runs (64 to 67 atoms): 32 s each on 16 vCPUs (AMD EPYC).", "rev-vdW-DF2 force constants of an adsorbate by finite differences in the DFT code (67 atoms): 264 s on 16 vCPUs (AMD EPYC)."]}